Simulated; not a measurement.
{"material": "amorphous SiO₂/largely crystalline HfO₂ with an oxide layer of 75% Sc and 25% Zr", "family": "dipole layers between amorphous silica and largely crystalline hafnia", "design": {"dopant": "Sc", "codopant": "Zr", "share": 25}, "added_cations_1e14_per_cm2": {"Sc": 5.44, "Zr": 1.81}, "method": "Learned potentials made this structure. NEP89 quenched the two films, and PET-MAD relaxed them, and then, with every mass set to 25 u, melted the middle of the stack at 5000 K, held it at 3200 K for 4.5 ps, cooled it to 1400 K in 9 ps and then to 100 K, and relaxed it. r²SCAN at 500 eV (PAW, Γ point, dipole correction) then relaxed it for up to 12 steps, towards 0.12 eV/Å. Atoms tagged 0 stayed where the potentials put them, and those tagged 2 moved as one body. The undoped stacks' and crystalline oxides' values were calculated beforehand in the DFT code, with the same PAW files. A threshold shift is the vacuum step of a blank, which is the same stack with a layer of HfO₂, less this stack's.", "check_against_measurements": "This method missed its check: for six elements, differences between mean shifts were 0.32 V off, where 0.25 was allowed and predicting no change gives 0.44. That supports a large change's direction, and not its size. The other quantities are unchecked. Measured with Sc alone, in other stacks: −0.05 V for a whole film of its oxide, with fixed charge taken out (Adachi et al., ECS Transactions 11(4), 157, 2007). No measured shift was compared for Zr.", "limits": "There is no silicon channel, gate metal or fixed charge, and the layer was put at the interface by hand. The potentials have no explicit long-range electrostatics. PET-MAD's energies favour large dipoles more than r²SCAN's do, so it probably exaggerates differences between layers. The slab's free faces can set its gap. The melt's height is fixed by an assumed volume for each oxide, which the added thickness mostly repeats.", "note": "This is one small glass. Its step scatters from glass to glass by 0.6 to 1.2 V, depending on the layer, so only the mean of many is a prediction. A state's shares are as the DFT code divides it among the atoms, and another division would give other shares.", "zero_of_the_shifts": "The blank only adds HfO₂ to HfO₂, which should shift nothing, yet its vacuum step lies 0.26 ± 0.05 V from that of the stack with no layer, for an unknown cause. So the zero of these shifts is unsure by about that much, and those from the blank were mostly more negative than the measured ones. This layer's mean shift is negative from the blank and positive from the stack with no layer, so the calculation doesn't show which way it moves a threshold.", "threshold_shift_of_all_cells_V": {"mean": -0.124, "standard_error": 0.065, "cells": 127, "mean_from_the_stack_with_no_layer": 0.14}, "r2SCAN": {"vacuum_step_hafnia_less_silica_eV": 0.225, "slab_gap_eV": 3.635, "highest_filled_state_shares": {"O": 0.96, "Si": 0.0, "Hf": 0.04, "Sc": 0.0, "Zr": 0.0}, "lowest_empty_state_shares": {"O": 0.36, "Si": 0.06, "Hf": 0.02, "Sc": 0.53, "Zr": 0.03}, "threshold_shift_V": -1.232, "largest_force_left_eV_per_angstrom": 0.094, "dopants": {"Sc": {"effective_coordination_number": 4.57, "oxygen_bond_angstrom": 2.038, "share_of_its_oxygens_on_Si": 0.5, "share_of_its_oxygens_on_Hf": 0.61}, "Zr": {"effective_coordination_number": 5.38, "oxygen_bond_angstrom": 2.09, "share_of_its_oxygens_on_Si": 0.27, "share_of_its_oxygens_on_Hf": 0.64}}, "Si_O_Si_bridges": 41, "oxygens_on_one_Si": 14, "O_O_bonds": 0}, "structure_from_the_learned_potentials": {"cell_angstrom": [10.5, 10.5, 29.0], "elements": "O Si O Si O O O O O O Si O Si O O O O Si O Si O O O Si O O Si O O O O Si Si Si O O Si O Si O O O O O O O Si Si Si O Si O Si Si O Si O O O O Si O Si Si O O O O O O Si O O Hf O O Hf Hf Hf Hf O Hf O O Hf O Hf Hf Hf Hf O Hf O O O Hf O O Hf Hf O O O O O O O O O O O Hf Hf O O O O O Hf O Hf Hf O Hf Hf O O O Hf O O O O O O O Hf O O O O O O O O O Sc O Zr Zr O O O Sc O Sc O Sc O Sc O O O O Sc", "tags": "011100111010010010100100011001100000111000110001110100000111101111111011211212222112122221111221122112222122121211212221211211122221121111121211111111111111111111111", "positions_angstrom": [[3.092, 1.121, 7.653], [2.756, 8.444, 13.486], [5.319, 5.937, 9.847], [5.971, 9.428, 10.845], [2.183, 6.984, 5.861], [3.866, 6.94, 7.902], [1.448, 2.073, 9.715], [10.406, 6.492, 10.614], [2.593, 0.807, 11.732], [9.058, 6.115, 8.571], [2.996, 9.965, 10.881], [5.565, 9.463, 7.494], [1.804, 0.98, 8.618], [0.959, 4.455, 9.708], [3.583, 2.873, 5.839], [0.832, 9.074, 6.5], [9.076, 1.544, 10.201], [8.568, 6.41, 7.06], [1.939, 10.141, 9.611], [7.041, 9.083, 8.056], [3.903, 4.361, 8.136], [2.735, 2.13, 13.932], [1.005, 6.893, 8.173], [4.42, 4.039, 6.621], [9.868, 6.897, 6.171], [5.738, 8.027, 11.606], [6.437, 1.789, 11.713], [9.535, 0.22, 5.492], [8.294, 2.97, 8.121], [0.457, 2.698, 11.953], [4.513, 9.985, 10.345], [8.001, 0.454, 6.024], [0.483, 0.132, 6.226], [3.167, 1.306, 6.047], [6.786, 10.088, 5.287], [8.024, 4.979, 6.438], [3.259, 2.147, 12.419], [7.709, 6.546, 10.858], [8.954, 5.829, 10.155], [7.524, 7.674, 7.302], [7.779, 2.079, 5.846], [0.487, 0.898, 7.673], [6.984, 9.062, 9.64], [2.576, 8.192, 16.409], [7.997, 10.326, 7.554], [5.934, 3.531, 6.828], [3.774, 6.914, 6.258], [8.249, 2.83, 9.739], [1.391, 3.329, 10.774], [2.698, 8.737, 11.848], [7.532, 3.424, 6.77], [5.777, 5.503, 12.399], [3.947, 5.738, 9.009], [5.308, 9.598, 5.897], [4.627, 8.132, 5.546], [0.841, 7.464, 6.649], [4.285, 0.281, 5.48], [6.717, 2.556, 10.329], [6.637, 0.171, 11.657], [10.157, 9.966, 12.384], [10.278, 9.279, 13.838], [4.343, 5.45, 5.793], [1.132, 6.092, 9.591], [6.108, 6.464, 11.192], [8.767, 4.229, 10.408], [4.772, 3.63, 14.498], [2.872, 3.434, 11.475], [2.709, 6.134, 10.005], [9.035, 8.382, 14.457], [1.712, 0.873, 5.415], [2.526, 6.546, 16.619], [10.07, 0.066, 14.892], [3.766, 3.139, 21.707], [8.205, 9.904, 15.76], [2.789, 4.871, 20.124], [8.966, 8.385, 23.661], [6.141, 1.628, 17.571], [10.263, 3.134, 23.289], [2.352, 8.386, 22.188], [5.015, 3.134, 23.291], [6.487, 10.134, 21.899], [9.01, 2.929, 19.585], [10.2, 9.094, 18.433], [9.015, 6.634, 21.703], [1.384, 1.656, 18.321], [8.966, 1.387, 23.661], [10.263, 6.634, 23.289], [10.264, 10.133, 23.29], [7.6, 1.384, 22.186], [10.299, 4.505, 16.424], [2.579, 1.489, 20.025], [3.971, 3.284, 19.578], [3.531, 5.472, 15.942], [9.015, 10.133, 21.704], [3.717, 8.387, 23.665], [6.429, 8.544, 18.302], [2.464, 8.482, 20.094], [3.717, 4.891, 23.665], [2.351, 4.888, 22.19], [3.876, 10.164, 19.615], [5.836, 6.643, 18.17], [0.907, 4.885, 23.712], [3.717, 1.388, 23.664], [8.967, 4.886, 23.662], [1.238, 6.636, 21.9], [7.687, 0.04, 17.724], [9.017, 3.135, 21.703], [6.16, 8.384, 23.709], [7.843, 1.343, 20.118], [6.488, 3.134, 21.9], [7.977, 4.686, 19.956], [5.014, 10.134, 23.29], [3.423, 3.354, 15.969], [2.848, 6.627, 18.217], [6.159, 1.384, 23.712], [6.755, 5.464, 14.967], [1.238, 3.135, 21.902], [1.238, 10.136, 21.901], [7.601, 4.884, 22.186], [7.665, 8.638, 19.874], [2.35, 1.386, 22.19], [4.172, 6.492, 19.697], [4.977, 8.455, 19.78], [7.6, 8.385, 22.186], [8.966, 10.162, 19.552], [4.962, 9.877, 17.613], [3.451, 9.723, 14.282], [3.766, 10.136, 21.706], [5.014, 6.634, 23.29], [6.487, 6.634, 21.899], [3.766, 6.637, 21.705], [6.668, 10.465, 14.826], [10.481, 3.316, 18.115], [0.909, 8.385, 23.713], [6.899, 2.456, 15.705], [2.744, 3.088, 17.952], [6.815, 4.822, 18.333], [5.321, 4.815, 19.854], [0.94, 6.182, 16.607], [0.909, 1.384, 23.713], [8.49, 5.398, 17.146], [6.159, 4.883, 23.711], [5.203, 3.544, 17.649], [10.328, 1.226, 19.517], [9.343, 5.202, 14.656], [1.172, 8.47, 13.947], [0.739, 1.925, 14.736], [1.464, 3.654, 15.575], [3.311, 10.154, 16.237], [7.873, 3.73, 14.502], [9.524, 2.808, 15.32], [7.633, 2.9, 18.119], [1.742, 1.088, 16.296], [0.087, 0.876, 11.144], [7.454, 8.21, 16.541], [4.872, 5.622, 14.145], [7.228, 2.417, 12.994], [8.231, 6.645, 15.489], [2.383, 10.209, 18.194], [5.614, 1.625, 14.429], [4.882, 1.907, 12.304], [3.533, 7.092, 13.769], [5.048, 1.4, 19.293], [4.474, 1.446, 16.141], [1.468, 8.342, 18.412]]}, "structure_after_r2SCAN": {"cell_angstrom": [10.5, 10.5, 29.0], "elements": "O Si O Si O O O O O O Si O Si O O O O Si O Si O O O Si O O Si O O O O Si Si Si O O Si O Si O O O O O O O Si Si Si O Si O Si Si O Si O O O O Si O Si Si O O O O O O Si O O Hf O O Hf Hf Hf Hf O Hf O O Hf O Hf Hf Hf Hf O Hf O O O Hf O O Hf Hf O O O O O O O O O O O Hf Hf O O O O O Hf O Hf Hf O Hf Hf O O O Hf O O O O O O O Hf O O O O O O O O O Sc O Zr Zr O O O Sc O Sc O Sc O Sc O O O O Sc", "tags": "011100111010010010100100011001100000111000110001110100000111101111111011211212222112122221111221122112222122121211212221211211122221121111121211111111111111111111111", "positions_angstrom": [[3.092, 1.121, 7.653], [2.863, 8.548, 13.508], [5.34, 5.966, 9.8], [6.0, 9.451, 10.845], [2.183, 6.984, 5.861], [3.866, 6.94, 7.902], [1.468, 2.095, 9.685], [10.416, 6.492, 10.61], [2.65, 0.857, 11.675], [9.058, 6.115, 8.571], [3.037, 9.994, 10.866], [5.565, 9.463, 7.494], [1.804, 0.98, 8.618], [0.984, 4.465, 9.664], [3.583, 2.873, 5.839], [0.832, 9.074, 6.5], [9.11, 1.554, 10.183], [8.568, 6.41, 7.06], [1.959, 10.146, 9.604], [7.041, 9.083, 8.056], [3.903, 4.361, 8.136], [2.776, 2.178, 13.873], [1.005, 6.893, 8.173], [4.42, 4.039, 6.621], [9.868, 6.897, 6.171], [5.766, 8.042, 11.588], [6.487, 1.82, 11.714], [9.535, 0.22, 5.492], [8.294, 2.97, 8.121], [0.494, 2.747, 11.919], [4.552, 10.005, 10.314], [8.001, 0.454, 6.024], [0.483, 0.132, 6.226], [3.167, 1.306, 6.047], [6.786, 10.088, 5.287], [8.024, 4.979, 6.438], [3.314, 2.187, 12.38], [7.716, 6.536, 10.862], [8.963, 5.833, 10.155], [7.524, 7.674, 7.302], [7.779, 2.079, 5.846], [0.487, 0.898, 7.673], [7.012, 9.078, 9.637], [2.721, 8.329, 16.401], [7.997, 10.326, 7.554], [5.934, 3.531, 6.828], [3.774, 6.914, 6.258], [8.273, 2.833, 9.737], [1.433, 3.355, 10.744], [2.77, 8.785, 11.857], [7.532, 3.424, 6.77], [5.734, 5.489, 12.338], [3.947, 5.738, 9.009], [5.308, 9.598, 5.897], [4.627, 8.132, 5.546], [0.841, 7.464, 6.649], [4.285, 0.281, 5.48], [6.742, 2.562, 10.308], [6.666, 0.193, 11.66], [10.246, 9.986, 12.36], [10.393, 9.37, 13.839], [4.343, 5.45, 5.793], [1.143, 6.098, 9.591], [6.105, 6.474, 11.17], [8.796, 4.232, 10.399], [4.816, 3.728, 14.484], [2.923, 3.458, 11.411], [2.718, 6.148, 10.007], [9.141, 8.498, 14.443], [1.712, 0.873, 5.415], [2.67, 6.687, 16.643], [10.22, 0.171, 14.872], [3.999, 3.295, 21.71], [8.364, 10.029, 15.797], [2.995, 5.023, 20.113], [9.2, 8.541, 23.664], [6.314, 1.778, 17.555], [10.496, 3.29, 23.292], [2.585, 8.543, 22.192], [5.248, 3.291, 23.294], [6.72, 10.291, 21.902], [9.201, 3.093, 19.58], [10.408, 9.348, 18.385], [9.249, 6.79, 21.707], [1.558, 1.77, 18.354], [9.199, 1.543, 23.664], [10.496, 6.79, 23.292], [10.498, 10.29, 23.293], [7.834, 1.54, 22.189], [10.438, 4.643, 16.406], [2.784, 1.623, 20.032], [4.162, 3.429, 19.589], [3.67, 5.597, 15.975], [9.248, 10.289, 21.707], [3.951, 8.543, 23.668], [6.616, 8.68, 18.319], [2.665, 8.651, 20.092], [3.95, 5.047, 23.668], [2.584, 5.044, 22.193], [4.081, 10.305, 19.619], [6.008, 6.783, 18.175], [1.141, 5.041, 23.715], [3.95, 1.544, 23.667], [9.2, 5.042, 23.665], [1.471, 6.792, 21.904], [7.869, 0.192, 17.728], [9.25, 3.291, 21.706], [6.393, 8.54, 23.712], [8.044, 1.503, 20.115], [6.722, 3.29, 21.904], [8.189, 4.85, 19.933], [5.248, 10.29, 23.294], [3.535, 3.494, 16.035], [3.033, 6.797, 18.227], [6.392, 1.54, 23.715], [6.882, 5.586, 14.833], [1.471, 3.291, 21.905], [1.471, 10.293, 21.904], [7.835, 5.04, 22.189], [7.888, 8.787, 19.863], [2.583, 1.542, 22.193], [4.376, 6.634, 19.699], [5.189, 8.607, 19.798], [7.834, 8.541, 22.189], [9.15, 10.339, 19.566], [5.141, 9.998, 17.596], [3.573, 9.836, 14.265], [3.999, 10.292, 21.709], [5.247, 6.79, 23.293], [6.72, 6.79, 21.902], [4.0, 6.794, 21.708], [6.806, 10.66, 14.946], [10.639, 3.444, 18.086], [1.142, 8.541, 23.716], [7.0, 2.69, 15.678], [2.888, 3.224, 17.987], [6.984, 4.953, 18.34], [5.519, 4.954, 19.864], [1.092, 6.3, 16.637], [1.142, 1.54, 23.716], [8.607, 5.523, 17.087], [6.392, 5.04, 23.714], [5.357, 3.683, 17.66], [10.524, 1.398, 19.562], [9.493, 5.338, 14.638], [1.284, 8.567, 13.972], [0.882, 2.037, 14.762], [1.601, 3.787, 15.559], [3.475, 10.284, 16.24], [8.025, 3.853, 14.45], [9.652, 2.933, 15.289], [7.8, 3.036, 18.118], [1.904, 1.235, 16.311], [0.126, 0.912, 11.146], [7.628, 8.334, 16.55], [4.95, 5.699, 14.138], [7.299, 2.479, 12.961], [8.338, 6.769, 15.439], [2.592, 10.354, 18.188], [5.715, 1.79, 14.436], [4.938, 1.956, 12.304], [3.636, 7.196, 13.792], [5.249, 1.538, 19.276], [4.603, 1.595, 16.144], [1.641, 8.51, 18.428]]}, "run_times": ["melt and quench of 2 cells with the learned potential PET-MAD, 64 runs (165 atoms): 1,986 to 4,777 s each on 4 vCPUs (AMD EPYC, Intel Xeon).", "r²SCAN relaxation, 128 runs (165 atoms): 116 to 967 s each on 16 vCPUs (AMD EPYC, Intel Xeon).", "HSE06 single point, 4 runs (165 atoms): 430 to 681 s each on 16 vCPUs (AMD EPYC)."]}